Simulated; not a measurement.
{"formula": "Ni3RuRh3", "space_group": "P6_3/m", "property": "magnetocrystalline anisotropy and orbital moments", "method": {"name": "r²SCAN with spin–orbit coupling, in the projected form, by second variation, summed by tetrahedra, without the spins' canting", "program": "dft", "known_error": "On 20 ferromagnetic metals in our tests, given their measured structures and orders, it had the measured easy direction for 16 and the anisotropy constant within a factor of two for 10, but another order can reverse its sign. r²SCAN has no unique form for spins that can tilt. On 60 random magnets with small cells, in the DFT code but with smearing, older PAW data and coarser k-meshes, the spin–orbit part in its multicollinear form, which we trust less, differed from the projected form's by a median of 21%, and had the other sign for 6."}, "notes": ["The anisotropy field is 2K/M, the magnetic hardness is √(K/μ₀M²), and the bound on the energy product is for a coercivity as large as that field.", "The anisotropy is for 0 K, and includes the dipolar energy. We haven't tested the orbital moments against measurements.", "The remaining notes are on the crystal's structure and ground state.", "r²SCAN can give a metal moments that are too large, or that the real one lacks, and can choose the wrong order."], "structure": {"cell": {"a": 6.92, "c": 4.22}, "sites": [["Ni", "6h", 0.0426, 0.2279, 0.25], ["Ru", "2c", "1/3", "2/3", 0.25], ["Rh", "6h", 0.462, 0.3718, 0.25]], "relaxed_in": "r²SCAN", "starting_structure": "a calculated one from the Alexandria database"}, "values": {"anisotropy_constant_MJ_per_m3": 0.51, "anisotropy_energy_meV_per_magnetic_atom": 0.094, "easy_axis": "c", "direction_is_clear_of_the_k_point_error": true, "anisotropy_field_T": 2.9, "magnetic_hardness_parameter": 1.81, "bound_on_the_energy_product_kJ_per_m3": 39, "spin_magnetisation_T": 0.44, "orbital_moments_μB": {"spins along c": {"Ni": 0.052, "Ru": -0.006, "Rh": 0.013}, "spins along a": {"Ni": 0.055, "Ru": -0.008, "Rh": 0.013}}}, "ground_state": {"method": "r²SCAN", "program": "dft", "energy_above_hull_meV_per_atom": 70, "magnetic_order": "ferromagnetic"}, "notes_on_the_results": {"notes": ["Spin–orbit coupling is added to the collinear state by second variation. In r²SCAN the spin moments within atomic spheres are Ni 0.82, Ru 0.13, Rh 0.32 μB. The magnetic atoms are taken to be those of Ni.", "The easy axis is c. Spins at right angles to it, along a, cost 0.094 meV per magnetic atom more, so K = 0.51 MJ/m³, to within about 0.05 from the k-points and how they are summed.", "In meV per magnetic atom, the energy along a less that along c is made of +0.085 from spin–orbit coupling in second variation with smearing, +0.007 from removing the smearing and +0.002 from the dipolar fields between the atoms (without a sample's shape). Half the change in each element's spin–orbit energy is Ni +0.020, Ru −0.005, Rh +0.065. That splits what two elements cause together equally between them, and would add up to the first part if second order were exact.", "Orbital moments are means over a site's atoms, projected on orthogonalised (Löwdin) atomic orbitals, in second variation, and positive where parallel to the atom's spin.", "The dipolar part is summed over the spin density of the run without spin–orbit coupling. It leaves out each atom's field on itself, taking an atom to be all the points that lie nearest to it.", "In its projected form, r²SCAN sees the spin density only along the direction that is being tested, so a tilt of the spins away from that direction has no exchange field. Symmetry lets the spins cant when they lie along some of these directions. The projected form leaves out the energy of that canting, which can exceed the whole anisotropy, and reverse its sign.", "The finest k-mesh has 2,592 points. The directions' energies are summed on it by tetrahedra, which have no smearing but converge more slowly with the k-mesh. The density, the spin and orbital moments and the elements' shares have a Gaussian smearing of 0.1 eV. The PAW data and the cutoff, of 528 eV, are the defaults of the DFT code."]}, "run_times": {"this_property": ["r²SCAN single point (14 atoms, 324 k-points, spin-polarised): 29 s on 8 vCPUs (Intel Xeon).", "NumPy and SciPy, dipolar sum over the spin density: 7 s on 8 vCPUs (Intel Xeon).", "r²SCAN single point with force-theorem magnetic anisotropy, continued from the converged state (14 atoms, 324 k-points, 2,592-point k-mesh for the non-self-consistent bands, spin-polarised): 4.3 min on 8 vCPUs (Intel Xeon).", "Together these used 39 vCPU-minutes."]}}